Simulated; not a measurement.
{"formula": "Ba2InSbSe5", "space_group": "Cmc2_1", "property": "doping limits", "method": {"name": "r²SCAN+rVV10 supercells of the charged native defects, at one k-point, corrected for their size, and set against HSE06's band edges", "program": "VASP 6.6.1, with our DFT code for the band edges and the permittivity, and pydefect 0.10.1 for the correction", "known_error": "Where two crystals' limits differed by 0.75 eV or more, the one with the lower value had reached the higher measured carrier density in 26 of 26 p-type pairs, mostly against three oxides, and 36 of 47 n-type ones, and in wide gaps the limits can be too hopeful by 0.7 eV or more."}, "notes": ["A limit is the Fermi level at which the first of these native defects costs nothing, and says nothing of whether a dopant dissolves or is shallow.", "The remaining notes are on the crystal's structure and ground state.", "Without spin–orbit coupling, a narrow gap in r²SCAN+rVV10 of a compound of Sb, Te, Hg or Tl can be too wide as well as too narrow."], "caution": "Some of these results are doubtful; see the notes after them.", "values": {"host_band_gap_eV": 1.48, "p_type_limit_above_valence_band_eV": null, "n_type_limit_below_conduction_band_eV": 0.36, "growth_for_these_limits": "the best for each doping"}, "structure": {"cell": {"a": 4.304, "b": 19.022, "c": 13.157}, "sites": [["Ba", "4a", 0, 0.1134, 0], ["Ba", "4a", 0, 0.1297, 0.3788], ["In", "4a", 0, 0.4393, 0.2418], ["Sb", "4a", 0, 0.218, 0.6658], ["Se", "4a", 0, 0.0439, 0.6306], ["Se", "4a", 0, 0.2836, 0.0252], ["Se", "4a", 0, 0.3104, 0.3213], ["Se", "4a", 0, 0.3545, 0.687], ["Se", "4a", 0, 0.4963, 0.9121]], "relaxed_in": "r²SCAN+rVV10", "starting_structure": "a measured one from the Crystallography Open Database"}, "ground_state": {"method": "r²SCAN+rVV10", "program": "our DFT code", "energy_above_hull_meV_per_atom": 0, "magnetic_order": "none"}, "notes_on_the_results": {"notes": ["By its imaginary polar vibration the perfect crystal would distort at 0 K, and these numbers are for the undistorted form.", "The limits are from vacancies of Ba, In, Sb and Se; interstitial Ba, In, Sb and Se; the antisites Se on Ba, Se on Sb, Se on In, Ba on Se, Sb on Ba, Sb on In, In on Se, In on Ba, Ba on Sb, Ba on In, Sb on Se and In on Sb. Of the sites of Se, only three were calculated. Net charges are in brackets, with any spin. With its electrons paired, each is taken at its usual charges, or, if it has none, at growing charges of both signs, up to one that is too great for it, and beyond 4 only as far as its ions' full charges lead. Unpaired electrons are tried where one of those states has a level for them. A listed state needn't be the defect's stable one anywhere in the gap, and at a high charge may include carriers that the host traps beside it. The supercell has 54 atoms, and its images lie 11.5 Å apart. There, at one mean-value k-point, away from Γ, VASP relaxed 141 defect structures with PBEsol, and then, with r²SCAN+rVV10, each defect's best at each charge that it held. A relaxation stops, often at its first step in the second functional, once it is predicted to gain under 4 meV more in the first or 8 meV in the second, and that gain is counted. One that runs out of steps may have up to 50 meV left. The size correction (after Kumagai and Oba) uses a static permittivity taken as 15 to over 200 by axis. In our DFT code's perturbation theory with r²SCAN a polar vibration is imaginary, at 38i cm⁻¹, so the crystal has no static permittivity of its own, and that vibration is taken as real and very soft.", "Aligned by the mean electrostatic potential, HSE06's valence-band top lies 0.19 eV below r²SCAN+rVV10's, and its conduction-band bottom 0.18 eV above r²SCAN+rVV10's, whose gap is 1.10 eV with the supercell's settings. These values leave out spin–orbit coupling, which narrows the ground state's gap by 0.03 eV. The chemical potentials are bounded by the crystal's competing phases, calculated in our DFT code with r²SCAN+rVV10 at 0 K. Any lower form of its own formula is ignored.", "p-type limit: not settled, since the whole cell rearranged around interstitial Sb (5+), which might pin first. The structures that did settle put it at 0.11 eV or more, counted from the valence-band top into the gap. With the Fermi level at that value, Sb on In (2+) costs nothing. This is with chemical potentials, counted from the elements at 0 K, of −4.65 eV for Ba, −1.84 eV for In, −0.80 eV for Sb and −0.14 eV for Se, in equilibrium with solid BaSe from the Materials Project, solid Ba₂In₂Se₅ from the Materials Project and solid BaSe₃ from the Materials Project.", "In that growth, with the Fermi level at the valence-band top, the formation energies, in the order in which the donors would pin it, are −0.22 eV for Sb on In (2+), 0.20 eV for the Se vacancy (2+), 0.13 eV for Sb on In (+, spin 1/2), 0.62 eV for interstitial Sb (3+), 1.68 eV for In on Se (5+), 0.83 eV for Se on Ba (2+), 0.42 eV for Sb on Ba (+), 1.43 eV for interstitial In (3+), 2.30 eV for Ba on Se (4+), 1.76 eV for In on Se (3+), 0.62 eV for Se on In (+), 0.63 eV for Se on Sb (+), 1.27 eV for interstitial Sb (2+, spin 1/2), 1.50 eV for interstitial In (2+, spin 1/2), 0.86 eV for In on Ba (+), 2.95 eV for Ba on Se (3+, spin 1/2), 1.21 eV for Se on Ba (+, spin 1/2), 1.30 eV for the Se vacancy (+, spin 1/2), 2.77 eV for interstitial Ba (2+), 2.80 eV for In on Se (2+, spin 1/2), 4.22 eV for Ba on Se (2+), 2.18 eV for interstitial In (+), 3.75 eV for In on Se (+) and 4.99 eV for Ba on Se (+, spin 1/2). Sb on In (2+) has 4 Se at 2.51 to 2.62 Å, where In had 4 Se at 2.55 to 2.66 Å.", "n-type limit: 0.36 eV, counted from the conduction-band bottom into the gap. With the Fermi level there, the Sb vacancy (3−) and the In vacancy (3−) cost nothing. This is in the growth that favours n-type doping most, with chemical potentials, counted from the elements at 0 K, of −4.21 eV for Ba, −1.21 eV for In, 0.00 eV for Sb and −0.60 eV for Se, in equilibrium with elemental Sb and solid BaSb₂Se₄ from the Materials Project.", "In that growth, with the Fermi level at the conduction-band bottom, the formation energies, in the order in which the acceptors would pin it, are −1.07 eV for the Sb vacancy (3−), −1.07 eV for the In vacancy (3−), −0.46 eV for the Ba vacancy (2−), −0.22 eV for Se on Ba (4−), −0.04 eV for Ba on Sb (−), 0.19 eV for In on Sb (2−), 0.55 eV for Se on Ba (3−, spin 1/2), 0.50 eV for the In vacancy (2−, spin 1/2), 0.37 eV for In on Sb (−, spin 1/2), 0.40 eV for Sb on Se (−), 0.95 eV for Se on Ba (2−), 0.59 eV for In on Ba (−), 1.20 eV for the Se vacancy (2−), 0.70 eV for Ba on In (−), 2.19 eV for In on Se (3−), 1.90 eV for interstitial Se (2−), 2.69 eV for In on Se (2−, spin 1/2), 1.53 eV for the Se vacancy (−, spin 1/2), 2.41 eV for interstitial Se (−, spin 1/2) and 3.08 eV for In on Se (−). For Ba on Se (2−) and Ba on Se (4−) there is only a rough estimate from PBEsol, by which each would pin the Fermi level later. Around the Sb vacancy (3−), its 5 nearest Se (at first 2.61 to 3.02 Å away) move by 0.1 to 0.7 Å outwards.", "Se on Ba (4+), Se on Ba (3+), Se on In (3+), Se on In (2+), Sb on Ba (3+), Sb on Ba (2+) and In on Se (4+) are left out, since each doesn't hold that charge here, and takes electrons from the valence band or from distant atoms. Whether a defect holds a charge was tested only in PBEsol or r²SCAN, so a state that is left out might be held with the Fermi level between r²SCAN's band edge and HSE06's. A hole or an electron in a wide orbital that is made of a band's own states is taken to move with that band's edge from r²SCAN to HSE06. The formation energies above include that change, which is 0.19 eV for Se on Ba (+, spin 1/2), 0.39 eV for In on Se (5+) and 0.19 eV for the In vacancy (2−, spin 1/2)."]}, "run_times": {"this_property": ["Our DFT code, r²SCAN single point, 2 runs (18 atoms): 50 s (20 k-points) and 2.4 min (80 k-points) on 4 vCPUs (Intel Xeon).", "Our DFT code, r²SCAN single point with band energies, 2 runs (18 atoms, 20 k-points): 12 s (bands at 21 k-points) and 18 s (bands at 49 k-points) on 16 vCPUs (AMD EPYC).", "Our DFT code, r²SCAN single point with band energies (18 atoms, 20 k-points, bands at 17 k-points): 2.0 min on 4 vCPUs (Intel Xeon).", "Our DFT code, HSE06 single point with band energies (18 atoms, 40 k-points, bands at 2 k-points): 6.8 min on 32 vCPUs (AMD EPYC).", "Our DFT code, r²SCAN single point with band energies (18 atoms, 60 k-points, bands at 4 k-points): 43 s on 4 vCPUs (AMD EPYC).", "Our DFT code, r²SCAN DFPT Γ-point phonons, permittivity and Born charges with their ground state (18 atoms, 40 k-points, further k-points of its own for the field's response): 3.2 min on 16 vCPUs (AMD EPYC).", "Our DFT code, r²SCAN DFPT Γ-point phonons with their ground state (18 atoms, 120 k-points): 3.2 min on 16 vCPUs (AMD EPYC).", "pydefect, finite-size charge corrections, 185 runs: 2 to 6 s each on 4 vCPUs, summing to 10 min.", "Its runs, timed or not, include those on the perfect crystal, and any on an element, but not those behind its hull of competing phases."]}}